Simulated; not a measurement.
{"formula": "Nb2Pd9Sb", "space_group": "P4/mmm", "property": "Bader charges", "method": {"name": "r²SCAN, with Bader's analysis of the density", "program": "our DFT code", "known_error": "In our tests on over 100 crystals, our DFT code's and VASP's mean charges of an element differed by 0.01 e in the median, and by about 0.3 e at most, in perchlorates, where our DFT code's match a calculation with all the electrons."}, "notes": ["Sites are numbered by element in the order of the structure's list, and are given only where an element's atoms differ by 0.05 e or more.", "A Bader charge is not an oxidation state: in a salt it's usually smaller, and in an alloy it also counts how the atoms share the space.", "Our own script averages the atoms' charges, and gives any maximum of the density on a bond between two like atoms of a non-metal or metalloid to those atoms.", "Electrons between the atoms, as in an electride, count as an atom's unless the density has a maximum there.", "The values leave out spin–orbit coupling."], "structure": {"cell": {"a": 3.958, "c": 12.036}, "sites": [["Nb", "2g", 0, 0, 0.3313], ["Pd", "1c", 0.5, 0.5, 0], ["Pd", "2e", 0, 0.5, 0.5], ["Pd", "2h", 0.5, 0.5, 0.3409], ["Pd", "4i", 0, 0.5, 0.1802], ["Sb", "1a", 0, 0, 0]], "relaxed_in": "r²SCAN", "starting_structure": "a calculated one from the Alexandria database"}, "values": {"mean_charges_e": {"Nb": 1.5, "Pd": -0.37, "Sb": 0.33}, "charges_of_unlike_sites_e": {"Pd1": -0.25, "Pd2": -0.46, "Pd3": -0.43, "Pd4": -0.32}, "mean_basin_volumes_Å3": {"Nb": 12.8, "Pd": 16.0, "Sb": 18.9}}, "ground_state": {"method": "r²SCAN", "program": "our DFT code", "energy_above_hull_meV_per_atom": 63, "magnetic_order": "none"}, "run_times": {"this_property": ["Our DFT code, r²SCAN single point with Bader charges (12 atoms, 486 k-points): 71 s on 4 vCPUs (Intel Xeon)."]}}